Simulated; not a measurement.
{"formula": "PbSeO3", "space_group": "P2_1/m", "property": "barrier to an ion's migration", "of": {"ion": "Pb", "charge": 2, "mechanism": "vacancy", "path": "the easiest"}, "method": {"name": "HSE06 in a supercell, on paths from nudged elastic bands in the learned potential PET-MAD", "program": "The DFT code, with UPET 0.3.1 and ASE 3.30 for the paths", "known_error": "In our tests on 21 barriers of charged defects in insulators, nearly all of them vacancies, HSE06 missed the measured one by 0.16 eV on average and was too low in 17, where r²SCAN missed by 0.13 eV."}, "notes": ["The barrier is the least energy, above the lowest form of one isolated vacancy, at which the hops that were found join into an endless path. The energy to make the vacancy, its binding to other defects, and zero-point motion are left out.", "The potential's own figures come from structures that the learned potential PET-MAD relaxed and DFT didn't. The potential was trained on r²SCAN, and has no notion of charge.", "HSE06 samples the supercell's whole zone with one special k-point.", "The search follows a limited number of forms and hops, and can miss a lower path.", "Fixed settings of the search for hops, unless a run says otherwise: BFGS relaxes the defect's forms to 0.015 eV/Å or for 150 steps, whichever comes first. Each hop is first relaxed halfway along, in up to 5 of the roomiest ways past the atoms in between. Only hops that may bear on a barrier, and a few more, get a band, by one of those ways. Another way gets one only if its middle lies below that band's top, so a lower way can be missed. A band starts with 5 to 9 images between its ends, and has springs of 1 eV/Å² and the improved tangent. FIRE moves it to 0.3 eV/Å or for 25 steps, and then, with its top image climbing and looser limits for the others, to 0.04 eV/Å or for 80 steps. A band that passes a resting place is split there. A top image that hasn't settled is then moved on its own, by BFGS. A hop is given up if its ends relax to other places, if over 0.12 eV/Å is left on its top image, or if an atom jumps over 2.2 Å between images. In a larger cell BFGS relaxes each form and saddle to 0.01 eV/Å or for 110 steps, with a saddle kept from moving along its unstable mode, or along its band if none is found. It counts as lost there if its fastest atom's distance to one of its 4 nearest neighbours changes by over 0.3 Å. Any band still running 120 minutes into the search is stopped, and so is any relaxation at 180 minutes.", "Fixed settings of the denser bands in PET-MAD: up to 12 hops that still have no saddle, and may decide the easiest path or the barrier that was asked for, get such bands from two starts, and keep the lower. Those have 7 to 35 images between their ends, whatever number the run has set, and springs of 5 eV/Å². FIRE moves them whole for up to 250 steps, and only then do their top images climb, by BFGS. They are given up 220 minutes into the search, and in this potential the search's other two limits on time are 180 minutes longer than usual.", "Fixed settings of DFT's correction of a hop: it takes up to 10 quasi-Newton steps, which start from the potential's force constants and move no atom over 0.2 Å. They end once the next is predicted to change the energy by under 0.02 eV, or 0.06 after the last that is allowed, and that change is added. A saddle whose first forces reach 0.15 eV/Å (rms) is also tested by a step off it, if any step is left. HSE06 takes its own such steps after the semilocal functional's, from that one's geometry and force constants wherever it has settled the cell.", "The values leave out spin–orbit coupling.", "The remaining notes are on the crystal's structure and ground state.", "The gap in r²SCAN is typically 20 to 30% too narrow, by our tests.", "With spin–orbit coupling a gap in r²SCAN is usually too narrow, so it needn't be nearer the real one than the gap without."], "caution": "Some of these results are doubtful; see the notes after them.", "structure": {"cell": {"a": 4.568, "b": 5.537, "c": 6.593, "beta": 106.62}, "sites": [["Pb", "2e", 0.1304, 0.25, 0.3019], ["Se", "2e", 0.4096, 0.25, 0.8393], ["O", "2e", 0.7917, 0.25, 0.8798], ["O", "4f", 0.2941, 0.0148, 0.6657]], "relaxed_in": "r²SCAN", "starting_structure": "a measured one from the Crystallography Open Database"}, "values": {"barrier_eV": 1.23, "path_crosses_the_crystal": "along b", "hops_calculated_in_DFT": [{"between": "two Pb sites", "length_Å": 4.21, "saddle_above_the_lowest_form_eV": 1.23}], "neighbours_of_the_moving_ion": {"at_the_limiting_saddle": "4 O at 2.40 to 2.52 Å, 2 more O at 2.87 to 2.93 Å and 3 Se at 3.14 to 3.49 Å", "nearest_other_atom_there": "O at 3.19 Å", "nearest_O_when_it_is_on_its_lattice_site": "5 at 2.49 to 2.77 Å"}, "by_the_learned_potential_alone": {"barrier_without_size_correction_eV": 1.14, "energies_along_the_limiting_hop_without_size_correction_eV": [0.0, 0.22, 0.53, 0.85, 1.02, 1.13, 1.14, 0.81, 0.3, 0.11, 0.0], "limiting_hop_bows_by_Å": 0.7}}, "ground_state": {"method": "r²SCAN", "program": "dft", "energy_above_hull_meV_per_atom": 0, "magnetic_order": "none"}, "notes_on_the_results": {"notes": ["The supercell has 60 atoms and repeats every 10.6 Å, with the crystal's lattice held. The vacancy is made by removing Pb²⁺, against a uniform background charge, so no polaron goes with it. The lattice is r²SCAN's, and HSE06's own could give another barrier. The potential has no notion of charge, so its own energies may be those of another charge.", "The barrier isn't corrected for the strain between the defect and its periodic copies, which is often worth 0.1 eV. The potential's correction, from a cell of 240 atoms (16.8 Å), wasn't applied, since not every form and saddle could be followed into that cell. By a sum over point charges, the charge's interaction with its copies makes the barrier too high by about 1.1 eV divided by the static permittivity, which wasn't calculated.", "For comparison, r²SCAN by the DFT code puts the limiting saddle 1.32 eV above the same form of the vacancy, in the same supercell, where HSE06 has 1.23.", "On the vacancy as r²SCAN had relaxed it, HSE06 found forces of 0.47 eV/Å (rms), and took 1 step, which moved atoms by up to 0.05 Å. On the saddle as r²SCAN had relaxed it, HSE06 found forces of 0.46 eV/Å (rms), and took 1 step, which moved atoms by up to 0.07 Å.", "Of 5 candidate hops, the potential has a finished band for each. With no correction for the cell's size, it has the limiting hop's top at 1.14 eV. The lowest hops that this calculation left to the potential are one of 4.57 Å, with its top at 1.37 eV; one of 4.57 Å along a, at 1.77 eV; one of 5.54 Å along b, at 2.17 eV.", "HSE06's barrier was sought only for the easiest path. In the semilocal functional, the easiest path takes 1.32 eV, and joining hops into one network in all three directions takes 2.59 eV, by a calculation that rests partly on structures which only the potential relaxed.", "In the supercell the potential has 1.14 eV for the saddle that limits its own easiest path, and on the same structures, with no atom moved, a second potential, PET-OMat, has 1.21 eV."]}, "run_times": {"this_property": ["HSE06 single point, 6 runs: from 12 s (10 atoms, 24 k-points) to 1.8 min (59 atoms, 1 k-point, charged cell) on 16 vCPUs, summing to 4.8 min.", "r²SCAN single point, 6 runs: from 3 s (10 atoms, 24 k-points) to 13 s (59 atoms, 1 k-point, charged cell) on 4 vCPUs (AMD EPYC), summing to 64 s.", "The learned potential PET-MAD, relaxations and nudged elastic bands for a vacancy's hops, then single points of the smaller cell in PET-OMat (59 atoms, at least 5 paths, minima and saddles relaxed again with 239 atoms): 18 min on 16 vCPUs (AMD EPYC).", "The learned potential PET-MAD, finite-difference Hessian to precondition DFT's steps, 2 runs (59 atoms): 43 to 44 s each on 4 vCPUs (AMD EPYC).", "Together these used 6.3 vCPU-hours."]}}